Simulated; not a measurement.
{"material": "amorphous Ti₇₂Ta₁₄Te₁₄ oxide", "family": "optical oxide films and glasses", "design": {"base": "Ti", "second": "Ta", "second_percent": 14, "third": "Te", "third_percent": 14, "fourth": null, "fourth_percent": 0}, "nominal_atomic_percent": {"O": 67.43, "Ta": 4.56, "Te": 4.56, "Ti": 23.45}, "method": "One cell of this glass, which learned potentials quenched from the melt and DFT then relaxed. One cell's values scatter about the glass's. Springs kept the hot anions from pairing. So fast a quench leaves more disorder than a real glass has, and the composition may really crystallise or unmix. VASP then calculated the cells in r²SCAN+rVV10 at one k-point, without spin. A cell counts as relaxed if no force is over 0.15 eV/Å. A learned potential proposes how the ions follow a strain or a field, and directions in which it slides are pinned. That can leave one cell's modulus a fifth too high. The moduli are Voigt's averages, an upper bound. Neighbours are counted within 1.32 times the cation's usual distance to its three nearest anions, and their means are over the cations. The mean bond length averages each kind of bond's median. The formation energy is from the elements' crystals and molecules, whose runs had their own cutoff and k-meshes, with no correction. The electrons' responses are plain r²SCAN's. The spectrum is of independent electrons on a finer mesh, with the empty bands raised by HSE06's shift. Tauc's line is fitted where α is 30,000 to 200,000 per cm, and no gap is given where it ends well below the cells' lowest transitions. The index is at 633 nm, from ε∞ in a finite field, with that spectrum's dispersion.", "check_against_measurements": {"summary": "Against measurements on dense films and bulk glasses of oxides and oxynitrides, this method's mean error, and its root-mean-square error in a change, were: density 1% low and 5% (45 cases); Young's modulus 18% low and 21% (29 cases); index 1% high and 3% (34 cases); dielectric constant κ 3% low and 37% (76 cases); Tauc gap 13% low and 23% (31 cases, and 1 with no value). Over amorphous materials of all sorts, they were 1% high and 2% for 50 bond lengths, and 1% high and 13% for 53 coordination numbers. No formation energy or thermal conductivity was compared.", "properties": {"density": {"bar": "met", "least_change_taken_as_resolved": "12%"}, "Young's modulus": {"bar": "missed, with an error in a change of 21% (23% among films), against a bar of 11% and 64% for predicting no change", "least_change_taken_as_resolved": "26%"}, "refractive index": {"bar": "missed, with an error in a change of 4.1% among films, against a bar of 3.5% and 19% for predicting no change", "least_change_taken_as_resolved": "7%"}, "dielectric constant κ": {"bar": "missed, with an error in a change of 37% (45% among films), against a bar of 15% and 90% for predicting no change", "least_change_taken_as_resolved": "57%"}, "Tauc gap": {"bar": "missed, with an error in a change of 23%, against a bar of 9% and 39% for predicting no change", "least_change_taken_as_resolved": "26%"}, "mean bond length": {"bar": "missed, with an error in a change of 2.7% among films, against a bar of 2% and 22% for predicting no change", "least_change_taken_as_resolved": "4%"}, "mean coordination number": {"bar": "missed, with an error in a change of 13% (15% among films), against a bar of 10% and 69% for predicting no change", "least_change_taken_as_resolved": "17%"}}}, "atoms_in_the_cell": {"O": 66, "Ta": 4, "Te": 5, "Ti": 23}, "density_g_per_cm3": 4.972, "mean_coordination": 5.594, "mean_bond_length_angstrom": 1.948, "formation_energy_ev_per_atom": -2.935, "static_dielectric_constant": 32.646, "refractive_index": 2.387, "tauc_gap_ev": 3.672, "electronic_dielectric_constant": 5.352, "hse06_gap_between_levels_at_gamma_ev": 3.85, "failures": ["It gave no elastic constants. They came out unstable, which this method's noise can cause."], "structure_from_the_learned_potential": {"cubic_cell_side_angstrom": 10.547, "positions_angstrom": {"O": [[0.773, 6.082, 2.912], [2.556, 10.5, 6.412], [4.055, 9.329, 8.728], [0.51, 6.762, 0.144], [4.029, 8.119, 6.343], [8.734, 7.346, 10.121], [3.853, 9.022, 3.555], [3.722, 6.259, 4.054], [7.277, 8.294, 8.358], [9.905, 0.448, 1.301], [2.212, 4.179, 4.025], [6.796, 9.078, 3.094], [3.233, 4.252, 6.843], [9.003, 4.77, 7.147], [5.101, 1.051, 7.775], [0.825, 3.833, 8.094], [3.821, 2.837, 2.487], [9.613, 6.965, 4.995], [3.983, 6.544, 9.676], [4.563, 3.921, 9.088], [9.757, 2.11, 6.931], [5.404, 4.275, 3.919], [1.431, 8.132, 4.873], [9.205, 7.406, 2.219], [9.573, 9.609, 9.389], [5.411, 10.188, 5.448], [10.193, 3.978, 4.917], [2.01, 0.463, 3.482], [7.118, 0.866, 1.02], [9.573, 7.422, 7.685], [6.097, 7.944, 0.282], [5.856, 3.518, 6.725], [1.336, 9.162, 9.906], [0.789, 2.494, 2.868], [2.011, 0.558, 0.669], [7.328, 6.429, 3.948], [10.316, 0.916, 4.917], [6.75, 3.216, 1.834], [9.983, 2.038, 9.819], [10.433, 9.598, 6.738], [9.616, 9.345, 3.726], [7.781, 0.201, 7.854], [1.158, 0.868, 8.444], [4.162, 2.117, 5.023], [1.095, 9.069, 2.315], [7.672, 2.822, 8.706], [7.245, 6.235, 6.596], [7.832, 8.917, 5.656], [9.165, 4.967, 9.616], [4.516, 0.213, 2.035], [5.252, 5.518, 1.817], [1.541, 7.533, 8.151], [7.446, 5.732, 1.031], [6.077, 1.405, 3.508], [2.764, 5.288, 1.428], [4.821, 1.768, 10.459], [2.401, 3.059, 10.505], [3.335, 8.542, 0.77], [1.687, 2.288, 5.749], [9.047, 4.668, 2.514], [7.371, 1.789, 5.765], [7.71, 3.915, 4.543], [8.851, 1.593, 3.248], [0.299, 4.381, 0.959], [1.191, 5.86, 6.134], [6.505, 5.64, 9.088]], "Ta": [[2.59, 2.236, 3.91], [4.222, 10.001, 6.914], [9.413, 5.892, 0.956], [6.977, 4.909, 2.78]], "Te": [[7.603, 8.97, 10.121], [4.891, 4.97, 7.486], [8.613, 1.984, 1.358], [1.798, 4.907, 10.41], [3.548, 2.241, 9.195]], "Ti": [[0.069, 7.98, 9.329], [5.455, 10.138, 3.626], [9.102, 2.338, 5.146], [0.252, 7.747, 3.275], [0.759, 0.74, 6.68], [5.477, 1.783, 1.638], [9.517, 3.281, 8.583], [0.567, 7.445, 6.446], [0.038, 0.281, 3.146], [5.612, 6.257, 0.068], [6.852, 1.729, 7.583], [1.457, 4.05, 6.45], [3.771, 4.856, 2.886], [8.142, 6.108, 8.281], [0.382, 4.249, 3.199], [8.61, 9.276, 7.217], [3.271, 7.811, 4.742], [2.781, 9.887, 1.819], [5.865, 2.737, 4.873], [3.015, 8.171, 9.564], [8.454, 5.475, 5.484], [0.509, 0.393, 10.113], [8.103, 8.214, 4.002]]}}, "structure_relaxed_by_dft": {"cubic_cell_side_angstrom": 10.553, "positions_angstrom": {"O": [[0.781, 6.098, 2.903], [2.566, 10.516, 6.395], [4.066, 9.333, 8.73], [0.516, 6.758, 0.128], [4.026, 8.119, 6.343], [8.732, 7.352, 10.13], [3.851, 9.039, 3.555], [3.718, 6.262, 4.059], [7.275, 8.327, 8.39], [9.937, 0.47, 1.307], [2.213, 4.184, 3.989], [6.801, 9.083, 3.103], [3.172, 4.241, 6.779], [9.015, 4.77, 7.147], [5.113, 1.028, 7.788], [0.826, 3.837, 8.156], [3.853, 2.849, 2.51], [9.62, 6.97, 4.995], [3.987, 6.538, 9.683], [4.427, 3.915, 9.067], [9.785, 2.157, 6.914], [5.412, 4.301, 3.951], [1.426, 8.141, 4.88], [9.22, 7.41, 2.211], [9.584, 9.614, 9.413], [5.449, 10.167, 5.466], [10.212, 3.986, 4.921], [2.003, 0.481, 3.45], [7.153, 0.88, 1.026], [9.568, 7.428, 7.696], [6.1, 7.922, 0.27], [5.82, 3.511, 6.734], [1.344, 9.154, 9.907], [0.787, 2.502, 2.865], [2.061, 0.554, 0.584], [7.352, 6.439, 3.943], [10.304, 0.908, 4.935], [6.792, 3.203, 1.885], [9.975, 2.022, 9.821], [10.441, 9.591, 6.746], [9.639, 9.347, 3.698], [7.822, 0.219, 7.845], [1.123, 0.855, 8.429], [4.166, 2.075, 5.037], [1.128, 9.079, 2.292], [7.671, 2.829, 8.7], [7.267, 6.256, 6.6], [7.86, 8.911, 5.653], [9.165, 4.966, 9.622], [4.526, 0.229, 2.037], [5.268, 5.504, 1.822], [1.54, 7.555, 8.141], [7.455, 5.708, 1.028], [6.09, 1.391, 3.53], [2.768, 5.303, 1.426], [4.849, 1.846, 10.499], [2.371, 3.055, 0.01], [3.356, 8.556, 0.756], [1.675, 2.29, 5.728], [9.059, 4.68, 2.531], [7.37, 1.796, 5.772], [7.724, 3.92, 4.563], [8.875, 1.594, 3.245], [0.307, 4.396, 0.96], [1.149, 5.846, 6.169], [6.484, 5.62, 9.078]], "Ta": [[2.597, 2.248, 3.919], [4.234, 10.004, 6.918], [9.415, 5.885, 0.948], [6.983, 4.917, 2.795]], "Te": [[7.605, 8.951, 10.153], [4.797, 4.928, 7.467], [8.643, 1.999, 1.363], [1.812, 4.905, 10.42], [3.501, 2.196, 9.292]], "Ti": [[0.072, 7.984, 9.336], [5.456, 10.133, 3.644], [9.095, 2.349, 5.156], [0.276, 7.778, 3.243], [0.778, 0.718, 6.659], [5.523, 1.784, 1.666], [9.503, 3.295, 8.607], [0.555, 7.453, 6.447], [0.039, 0.316, 3.16], [5.609, 6.229, 0.059], [6.85, 1.717, 7.589], [1.356, 4.032, 6.471], [3.781, 4.867, 2.89], [8.112, 6.102, 8.267], [0.383, 4.265, 3.184], [8.617, 9.272, 7.217], [3.267, 7.826, 4.74], [2.804, 9.909, 1.79], [5.858, 2.737, 4.878], [3.025, 8.164, 9.558], [8.485, 5.481, 5.483], [0.486, 0.377, 10.098], [8.129, 8.219, 3.984]]}}, "run_times": ["melt and quench on the learned potential PET-MAD-S 1.6 (with VASP's single points, to correct its pressure), 6 runs (98 to 101 atoms): 5,532 to 7,278 s each on 4 vCPUs (AMD EPYC).", "r²SCAN+rVV10 relaxation in VASP, 6 runs (98 to 101 atoms): 608 to 3,008 s each on 16 vCPUs (AMD EPYC).", "r²SCAN response to a field in VASP, 4 runs (98 to 101 atoms): 1,251 to 1,910 s each on 16 vCPUs (AMD EPYC, Intel Xeon).", "r²SCAN+rVV10 force constants in VASP, 4 runs (98 to 101 atoms): 485 to 988 s each on 16 vCPUs (AMD EPYC, Intel Xeon).", "r²SCAN+rVV10 elastic constants in VASP, 4 runs (98 to 101 atoms): 881 to 1,637 s each on 16 vCPUs (AMD EPYC, Intel Xeon).", "HSE06 levels in VASP, 4 runs (98 to 101 atoms): 207 to 288 s each on 16 vCPUs (AMD EPYC, Intel Xeon).", "r²SCAN optical spectrum in VASP, 4 runs (98 to 101 atoms): 610 to 878 s each on 16 vCPUs (AMD EPYC).", "r²SCAN+rVV10 elastic constants in VASP, with no result, 2 runs: 898 to 1,762 s each on 16 vCPUs (AMD EPYC)."]}